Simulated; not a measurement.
{"formula": "Ni(BF4)F", "space_group": "C2/c", "property": "surface energy and band edges", "of": {"face": "(1 1 0)", "termination": "F, with B at 1.39 Å, F at 1.68 Å and F at 1.88 Å beneath it as cut"}, "method": {"name": "r²SCAN+U (U = 2.4 eV on Ni) on a slab, with HSE06 for the band edges that are marked so", "program": "dft", "known_error": "Magnets with a gap are untested, and on ten faces of other crystals ionisation energies were on average 0.8 eV too low in r²SCAN and 0.4 eV off in HSE06, and up to 1.7 and 1.1 too low. No slab in those tests had a U."}, "notes": ["The slab was started in the crystal's magnetic order, and no other was tried at the face.", "The band edges are the crystal's own, and leave out the face's states in the gap.", "The moments are sizes, for each element's outermost atoms, however deep those lie. Each is within a sphere whose radius is about 0.4 of its atom's shortest bond, so a change in that bond at the face changes the value by that alone.", "The cut isn't flat, but goes round some atoms.", "The cut breaks 5.8 Ni–F (2.07 Å) bonds per nm², for the two new faces together.", "With a U, the d or f electrons at a face may have several states, and no other was sought.", "The slab is bare and stoichiometric. A learned potential (PET-OMat) chose its cut and starting positions, from which r²SCAN+U relaxed it, with its middle held. A reconstruction may have been missed.", "The remaining notes are on the crystal's structure and ground state.", "In our tests on five chlorides and bromides, the gap in r²SCAN with a U was up to 1.5 eV too narrow. We have tested no fluoride, whose gap may be several eV too narrow.", "r²SCAN+U can choose the wrong magnetic order, or give one to a crystal that really has none."], "structure": {"cell": {"a": 7.348, "b": 7.046, "c": 7.194, "beta": 119.56}, "sites": [["Ni", "4a", 0, 0, 0], ["B", "4e", 0, 0.3945, 0.25], ["F", "4e", 0, 0.9109, 0.25], ["F", "8f", 0.0101, 0.2806, 0.4151], ["F", "8f", 0.177, 0.4895, 0.8315]], "relaxed_in": "r²SCAN+U (U = 2.4 eV on Ni)", "starting_structure": "a calculated one from the Alexandria database", "slab": {"atoms": 70, "thickness_A": 23.7, "surface_cell": {"a": 5.09, "b": 7.19, "gamma": 110.9}}}, "values": {"surface_energy_J_per_m2": 0.29, "ionisation_energy_eV": 9.62, "electron_affinity_eV": 5.07, "ionisation_energy_hse06_eV": 10.41, "electron_affinity_hse06_eV": 4.6, "gap_at_face_eV": 4.16, "empty_surface_states_below_conduction_bottom_eV": 0.39, "tensile_surface_stress_averaged_over_directions_N_per_m": 0.3, "outer_atoms_move_out_from_slab_middle_A": {"F": -0.09}, "moment_within_spheres_of_topmost_atoms_μB": {"Ni": 1.73}, "their_moment_within_spheres_in_the_crystal_μB": {"Ni": 1.74}}, "ground_state": {"method": "r²SCAN+U", "program": "dft", "energy_above_hull_meV_per_atom": 0, "magnetic_order": "antiferromagnetic"}, "run_times": {"this_property": ["The learned potential PET-OMat, first guess at the structure, which DFT may not use (14 atoms): 11 s on 4 vCPUs (Intel Xeon).", "The learned potential PET-OMat, screening and relaxations of candidate slabs, 3 runs (at most 96 atoms): from 75 s (1 face) to 5.8 min (12 faces) on 16 vCPUs, summing to 9.6 min.", "r²SCAN+U relaxation in a fixed cell (42 atoms, 12 k-points, spin-polarised, cell with vacuum, 6 steps): 5 s on one H100 GPU.", "r²SCAN+U relaxation in a fixed cell, 5 runs (spin-polarised, cell with vacuum): from 39 s (42 atoms, 9 k-points, 5 steps) to 1.9 min (84 atoms, 9 k-points, 6 steps) on 16 vCPUs (AMD EPYC), summing to 5.4 min.", "r²SCAN+U single point (42 atoms, 12 k-points, spin-polarised, cell with vacuum): 3 s on one H100 GPU.", "r²SCAN+U single point, 2 runs (14 atoms, spin-polarised): 17 s (63 k-points) and 22 s (72 k-points) on 4 vCPUs.", "r²SCAN+U single point, 9 runs (spin-polarised): from 10 s (14 atoms, 72 k-points) to 50 s (84 atoms, 9 k-points, cell with vacuum) on 16 vCPUs, summing to 4.1 min.", "r²SCAN+U single point with band energies, 3 runs (spin-polarised, cell with vacuum): from 73 s (70 atoms, 9 k-points, bands at 20 k-points) to 1.7 min (70 atoms, 12 k-points, bands at 29 k-points) on 16 vCPUs (AMD EPYC), summing to 4.4 min.", "r²SCAN+U single point with band energies, 2 runs (14 atoms, bands at 1 k-point, spin-polarised): 17 s (32 k-points) and 18 s (45 k-points) on 4 vCPUs (AMD EPYC).", "HSE06 single point with band energies (14 atoms, 32 k-points, bands at 1 k-point, spin-polarised): 22 s on 16 vCPUs (AMD EPYC).", "HSE06 single point, 3 runs (spin-polarised, cell with vacuum): from 83 s (42 atoms, 4 k-points) to 1.8 min (42 atoms, 6 k-points) on 16 vCPUs (AMD EPYC), summing to 5.0 min.", "Together these used 7.8 vCPU-hours and 9 s of an H100.", "These runs were for 3 cuts of its faces together."]}}